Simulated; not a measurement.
{"formula": "Hf5AlPb2", "space_group": "I4/mcm", "property": "orbital make-up of the electronic states", "method": {"name": "r²SCAN, with Löwdin's projections of the states", "program": "our DFT code", "known_error": "In our tests on 61 crystals, our DFT code and VASP agreed within 0.05 eV on a centre and 1 point on a share nine times in ten, but another choice of orbitals often changes a share by 10 to 60% of itself, and typically moves a centre by 0.1 eV, or by 0.3 for an early metal's d and 0.7 for a metal's p."}, "notes": ["Our DFT code projects the states on free atoms' orbitals, made orthogonal by Löwdin's method, and our own script averages over energy, so counts and shares are approximate.", "A shell's centre is the mean energy of the middle 80% of its filled states, over all its element's atoms, and its marks are the means around their 10% and 90% points. Its count includes its share of the bonds, so a formally empty shell has one too.", "Energies are from the Fermi level, and states are counted down to −17 eV. A shell may have gaps between its marks, so its centre is a mean and needn't be a level. Weight in a distant band can pull a mark far out, and the centre too.", "Densities of states are of both spins, and are converged to about 5%, except beside narrow peaks and in dips. Those at the Fermi level are averaged over about 0.1 eV, so beside a steep edge they take in its tail.", "The rest of the states lies in shells that aren't named, such as most elements' outer s, or in no orbital, as between the atoms. Most metals' empty p shells aren't projected on, so their neighbours' counts and shares take in part of that weight.", "These states are calculated without spin–orbit coupling, which would split Hf 5d and Pb 6p."], "values": {"filled_shells": {"Hf 5d": {"electrons_per_atom": 3.1, "centre_eV": -1.62, "lower_mark_eV": -5.2, "upper_mark_eV": -0.3}, "Al 3p": {"electrons_per_atom": 2.4, "centre_eV": -2.58, "lower_mark_eV": -5.8, "upper_mark_eV": -0.9}, "Pb 6s": {"electrons_per_atom": 1.4, "centre_eV": -9.56, "lower_mark_eV": -10.4, "upper_mark_eV": -6.7}, "Pb 6p": {"electrons_per_atom": 3.0, "centre_eV": -2.91, "lower_mark_eV": -5.0, "upper_mark_eV": -1.3}}, "states_at_the_fermi_level_per_eV_per_atom": 0.78, "mean_states_per_eV_per_atom_in_ranges_from_the_fermi_level": {"−1.5 to 0 eV": 0.84, "−0.3 to 0 eV": 0.86, "0 to 0.3 eV": 0.61, "0 to 1.5 eV": 0.56}, "shares_at_the_fermi_level_percent": {"Hf 5d": 87, "Pb 6p": 4, "Al 3p": 2, "the rest": 7}, "states_at_the_fermi_level_per_eV_per_atom_of_its_element": {"Hf 5d": 1.08, "Al 3p": 0.14, "Pb 6s": 0.01, "Pb 6p": 0.12}}, "structure": {"cell": {"a": 11.136, "c": 5.553}, "sites": [["Hf", "4b", 0, 0.5, 0.25], ["Hf", "16k", 0.0745, 0.213, 0], ["Al", "4a", 0, 0, 0.25], ["Pb", "8h", 0.1656, 0.6656, 0]], "relaxed_in": "r²SCAN", "starting_structure": "a calculated one from the Materials Cloud three-dimensional crystals database, as copied in the data set Massive Atomic Diversity"}, "ground_state": {"method": "r²SCAN", "program": "our DFT code", "energy_above_hull_meV_per_atom": 0, "magnetic_order": "none"}, "notes_on_the_results": {"notes": ["Within 1.5 eV of the Fermi level the density of states, per eV and atom and averaged over about 0.1 eV, is highest (1.12) at −0.65 eV. It stays above half of that from −1.18 to +0.18 eV. Within 1.5 eV of the Fermi level it is lowest (0.32) at +1.45 eV."]}, "run_times": {"this_property": ["Our DFT code, r²SCAN single point with density of states (16 atoms, 7×7×7 k-mesh, 13×13×13 k-mesh for the density of states): 84 s on 16 vCPUs (AMD EPYC)."]}}